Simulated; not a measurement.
{"defect": "interstitial H", "place": "2.6 Å into the Al₀.₅Ga₀.₅N from interface 2, the N face, (000-1), of GaN against Al₀.₅Ga₀.₅N", "stack": "Al₀.₅Ga₀.₅N on GaN(0001)", "series": ["interstitial H in a stack of Al₀.₅Ga₀.₅N on GaN(0001), by its depth at interface 2, the N face, (000-1), of GaN against Al₀.₅Ga₀.₅N"], "model": "The clean cell has 320 atoms and is 12.7 × 11.0 Å in the plane. It repeats 13 Å of GaN and 13 Å of Al₀.₅Ga₀.₅N, with no vacuum. The cell is a coherent (0001) superlattice of 13 Å of GaN and 13 Å of Al₀.₅Ga₀.₅N, with GaN's r²SCAN lattice constant in the plane (a = 3.184 Å). The Al₀.₅Ga₀.₅N is stretched by 1.3%. An alloy is ordered, so that each site's four neighbours have their sublattice's mean composition, and its band edges differ somewhat from a random one's. The stack has no carriers to screen its interfaces' polarisation charges, so each layer has a field, and there is no electron gas. It was built from the ideal lattices, and r²SCAN relaxed its atoms and its period.", "method": "Plane-wave PAW DFT in our DFT code, with waves that fade out about a cutoff of 510 eV and end at 561, the one k-point (¼, ¼, ¼) and 0.01 eV of Gaussian smearing. The meta-GGA r²SCAN and the screened hybrid HSE06 each relaxed all the atoms, at a fixed lattice. The learned potential PET-MAD, which knows no charge, relaxed 72 starts near this site and proposed 32 forms. Rough neutral single points, and then the relaxed states' orbitals, suggested which charges could be stable with the Fermi level between about -0.4 and 3.8 eV on HSE06's scale below. No charge past ±4 was tried, nor past ±2 in a cell that differs from the clean one only by an O atom or an added H. r²SCAN relaxed the likeliest forms, and some that were built by rule, with the charge +1, 0 or −1. In each charge that it held, it also relaxed any new form among the lowest two that another learned potential found from those forms and 32 or more distortions. That search had two rounds, whose starts and forms are counted together, repeats included. The second had more and other distortions, and handed up to twice as many forms to r²SCAN. HSE06 relaxed the lowest of them and further starts, with the charge +1, 0 or −1. Each charge's lowest state was then solved again, in every functional, with a free spin and a search for lower electronic states. A charge counts only if it stays at the defect. Its periodic images are removed by this study's own solution of Komsa and Pasquarello's model, with a Gaussian charge and a fitted dipole between layers of calculated permittivity, lined up at the far atoms. As a check, HSE06 relaxed each state again in a cell of twice the area, without that search. A layer's band edges are calculated apart, in the same functional on a k-mesh, and lined up by the potential at its inner atoms. They are the bulk material's, and lack a thin layer's confinement, though a monolayer's are those of the lone sheet. A crystal's have r²SCAN's shift from spin–orbit coupling, which nothing else has, and a glass's lie in the tails of its bands. No energy has vibrations or temperature.", "known_errors": "Against 10 measured levels of dangling bonds at Si and SiC under SiO₂, HSE06 was 0.58 eV off on average (28% of the gap). That failed our check, as it did no better between like cases than predicting no change. On Si its +1/0 levels were on average 0.31 eV too low (28%), and its 0/−1 levels 0.13 eV too high (12%). On SiC those of a C adatom over a second-layer C, which may not be the measured centre, were 2.01 eV too high (62%). Against 46 measured levels of main-group defects in bulk crystals, placed in the middle of such stacks' channels, HSE06 gave a value for 43, and was 0.13 eV off on average (7% of the gap). That missed our marks, but beat predicting no change between like cases. Against 24 measured levels of transition metals placed likewise, HSE06 was 0.18 eV off on average (13% of the gap). That passed our check. Against 7 measured valence offsets of heterojunctions, HSE06 was 0.12 eV off on average (23% of their size). That missed our marks, but beat predicting no change between like cases. HSE06's isotropic hyperfine couplings were a median of 22% from 9 measured ones. That missed our marks, but beat predicting no change between like cases. A 4×4 k-mesh moved r²SCAN's formation energies of seven defects by up to 0.03 eV (about 1%) in a stack on Si that is 12 Å wide, and a Si vacancy's by 0.18 eV (about 5%) in one of 11 Å. The search for forms had one round unless the method says two, and it can miss a lower one, above all in a glass. After one round, a harder search put some charge over 0.1 eV lower in r²SCAN in 18 of 70 random defects, by 0.55 eV on average (19% of those formation energies) and up to 1.3. After two, a third round did so in 8 of 50 others, by 0.47 eV on average (23% of those formation energies) and up to 1.0. A state with fewer than two unpaired electrons had our DFT code's light search for lower electronic states, and its standard one lowered none of 180 such states. In 139 defects, VASP's r²SCAN levels on the same structures differed by 0.02 eV on average (0.8% of the first layer's HSE06 gap).", "notes": ["At a level outside the gap of GaN, one of the two charges would in time give its carrier to those bands. It stays at the defect here, since this thin cell's gap is wider or its own atoms hold it."], "conventions": "Edges, levels and orbitals count from each functional's own valence edge of GaN, where that layer comes nearest to the defect. A formation energy has the Fermi level there, and exchanges atoms with H₂ molecules. Atoms keep their numbers in the clean stack. The near atoms' places count from the defect's centre, with z across the layers. Each is at its periodic image nearest that, so a bond may cross the cell's edge. An IAO charge is an atom's charge in our DFT code's intrinsic atomic orbitals. A distortion includes any shift of whole layers against each other, which so small a cell can exaggerate.", "band_edges_eV": {"HSE06": {"GaN": {"valence": 0.0, "conduction": 3.21}, "Al₀.₅Ga₀.₅N": {"valence": -0.4, "conduction": 3.75}}, "HISS": {"GaN": {"valence": 0.0, "conduction": 4.06}, "Al₀.₅Ga₀.₅N": {"valence": -0.44, "conduction": 4.61}}, "TASK": {"GaN": {"valence": 0.0, "conduction": 3.11}, "Al₀.₅Ga₀.₅N": {"valence": -0.42, "conduction": 3.76}}, "r²SCAN": {"GaN": {"valence": 0.0, "conduction": 2.36}, "Al₀.₅Ga₀.₅N": {"valence": -0.39, "conduction": 2.97}}, "G₀W₀ from HSE06, in the bulk crystal, on HSE06's scale, with no like correction to the defect's levels": {"known_error": "G₀W₀'s edges aren't shown to be better than the hybrids'. It has no vertex terms or vibrations, its gap of Si is 1.41 eV, or 26% over the 1.12 measured at room temperature, and a start from r²SCAN made seven crystals' gaps 6 to 15% narrower.", "GaN": {"valence": -0.8, "conduction": 3.11}, "Al₀.₅Ga₀.₅N": {"valence": -1.26, "conduction": 3.73}}}, "lowest held charges as the Fermi level rises through the gap of GaN": {"HSE06": ["+1", "−1"], "HISS": ["+1", "−1"], "TASK": ["+1", "−1"], "r²SCAN": ["+1", "−1"]}, "charge_transition_levels": [{"charges": "+1/0", "eV": {"HSE06": 3.58, "HISS": 4.14, "TASK": 3.25, "r²SCAN": 2.9}, "against GaN": {"over the conduction edge": ["HSE06", "HISS", "TASK", "r²SCAN"]}, "in_HSE06": {"both_charges_can_be_the_lowest": false, "mass_weighted_distortion_angstrom_root_u": 6.9, "note": "The two charges differ in their bonds, so the distortion and any relaxation energy include that rebonding, which may have a barrier.", "from the edges of GaN, eV": {"over_valence": 3.58, "under_conduction": -0.37}, "from the edges of Al₀.₅Ga₀.₅N, eV": {"over_valence": 3.97, "under_conduction": 0.17}, "at the fixed atoms of charge 0": {"vertical_level_eV": -0.26, "relaxation_energy_eV": 3.84}, "eV in a cell of twice the area": 3.55}}, {"charges": "+1/−1", "eV": {"HSE06": 2.68, "HISS": 3.14, "TASK": 2.25, "r²SCAN": 2.08}, "against GaN": {"in the gap": ["HSE06", "HISS", "TASK", "r²SCAN"]}, "in_HSE06": {"both_charges_can_be_the_lowest": true, "mass_weighted_distortion_angstrom_root_u": 7.5, "note": "The two charges differ in their bonds, so the distortion and any relaxation energy include that rebonding, which may have a barrier.", "from the edges of GaN, eV": {"over_valence": 2.68, "under_conduction": 0.53}, "from the edges of Al₀.₅Ga₀.₅N, eV": {"over_valence": 3.08, "under_conduction": 1.07}, "eV in a cell of twice the area": 2.67}}, {"charges": "0/−1", "eV": {"HSE06": 1.78, "HISS": 2.14, "TASK": 1.25, "r²SCAN": 1.27}, "against GaN": {"in the gap": ["HSE06", "HISS", "TASK", "r²SCAN"]}, "in_HSE06": {"both_charges_can_be_the_lowest": false, "mass_weighted_distortion_angstrom_root_u": 2.0, "from the edges of GaN, eV": {"over_valence": 1.78, "under_conduction": 1.43}, "from the edges of Al₀.₅Ga₀.₅N, eV": {"over_valence": 2.18, "under_conduction": 1.97}, "at the fixed atoms of charge 0": {"vertical_level_eV": 3.02, "relaxation_energy_eV": 1.24}, "at the fixed atoms of charge −1": {"vertical_level_eV": 0.77, "relaxation_energy_eV": 1.01}, "eV in a cell of twice the area": 1.78}}], "U = E(q+1) + E(q−1) − 2E(q), in eV, by q": {"0": {"HSE06": -1.79, "HISS": -1.99, "TASK": -2.0, "r²SCAN": -1.62}}, "charge_states": [{"charge": "+1", "formation_energy_eV": {"HSE06": -0.59, "HISS": -1.03, "r²SCAN": 0.01}, "in_HSE06": {"net_spin_moment_mu_B": 0, "atoms": [{"atom": "H321", "bonds_angstrom": {"N297": 1.007, "Ga281": 1.934}, "bond_angles_degrees": [172.2], "iao_charge": 0.24}, {"atom": "Ga281", "bonds_angstrom": {"N257": 1.899, "N261": 1.899, "N270": 1.899, "H321": 1.934, "N233": 2.26}, "iao_charge": 0.84, "iao_charge_in_the_clean_stack": 0.84}, {"atom": "N297", "bonds_angstrom": {"H321": 1.007, "Al305": 1.925, "Al309": 1.925, "Ga318": 1.983}, "bond_angles_degrees": [100.6, 101.1, 105.3, 114.6, 114.7, 117.4], "iao_charge": -0.89, "iao_charge_in_the_clean_stack": -0.96}], "new_bonds_angstrom": {"N233–Ga281": 2.26, "Ga281–H321": 1.93, "N297–H321": 1.01}, "broken_bonds_angstrom": {"Ga281–N297": 2.93}, "largest_move_of_a_host_atom_angstrom": {"within 5 Å": 0.75, "beyond": 0.05}, "included_correction_for_periodic_images_eV": 0.08, "near_atoms_angstrom": {"H321": [-0.12, -1.9, 0.31], "Al279": [1.58, 0.92, -0.87], "Ga288": [-1.62, 0.91, -0.86], "N295": [1.61, 0.92, 1.03], "N304": [-1.65, 0.88, 1.09], "N297": [-0.06, -1.87, 1.32], "N267": [0.01, 1.84, -1.44], "N270": [1.64, -0.89, -1.5], "Ga281": [-0.01, -1.84, -1.62], "N261": [-1.67, -0.93, -1.56], "Ga315": [-0.01, 1.83, 1.67], "Ga318": [1.62, -0.9, 1.71], "Al309": [-1.67, -0.9, 1.74], "Al275": [-0.01, 3.67, -0.87], "Al274": [3.18, -1.85, -0.87], "N289": [-3.16, -1.82, 1.03], "Al273": [-3.2, -1.85, -0.86], "N257": [-0.05, -3.74, -1.56], "Al305": [-0.02, -3.75, 1.74], "N233": [-0.04, -1.86, -3.87]}}, "change of HSE06's formation energy in a cell of twice the area, eV": 0.03, "higher_forms_without_the_electronic_search": {"HSE06": [{"eV_higher": 0.15, "net_spin_moment_mu_B": 0, "new_bonds_angstrom": {"N297–H321": 1.02, "Ga318–H321": 1.89}, "broken_bonds_angstrom": {"N297–Ga318": 2.71}}], "r²SCAN": [{"eV_higher": 0.14, "net_spin_moment_mu_B": 0, "new_bonds_angstrom": {"N297–H321": 1.02, "Ga318–H321": 1.87}, "broken_bonds_angstrom": {"N297–Ga318": 2.73}}, {"eV_higher": 0.2, "net_spin_moment_mu_B": 0, "new_bonds_angstrom": {"N295–H321": 1.02, "Ga318–H321": 1.87}, "broken_bonds_angstrom": {"N295–Ga318": 2.64}}]}}, {"charge": "0", "formation_energy_eV": {"HSE06": 2.99, "HISS": 3.1, "r²SCAN": 2.91}, "in_HSE06": {"net_spin_moment_mu_B": 1, "atoms": [{"atom": "H321", "bonds_angstrom": {}, "iao_charge": 0.04}], "largest_move_of_a_host_atom_angstrom": {"within 5 Å": 0.03, "beyond": 0.01}, "hirshfeld_spins": {"H321": 0.36, "N295": 0.07, "N297": 0.06, "N304": 0.06}, "hyperfine_couplings_MHz": [{"atom": "H321", "isotope": "H-1", "isotropic": 1199.5, "principal_values": [1197.6, 1198.9, 1201.8]}, {"atom": "N295", "isotope": "N-14", "isotropic": 14.4, "principal_values": [10.5, 10.5, 22.1]}, {"atom": "N304", "isotope": "N-14", "isotropic": 12.7, "principal_values": [9.2, 9.2, 19.7]}, {"atom": "N297", "isotope": "N-14", "isotropic": 12.7, "principal_values": [9.2, 9.2, 19.7]}], "localised_orbitals": [{"eV": -0.02, "spin": "up", "filling": 1.0, "share_on_the_near_atoms": 0.78, "largest_shares": {"H321": 0.33, "N295": 0.09, "N297": 0.07, "N304": 0.07}}, {"eV": 2.78, "spin": "down", "filling": 0.0, "share_on_the_near_atoms": 0.86, "largest_shares": {"H321": 0.47}}], "included_correction_for_periodic_images_eV": 0.0, "near_atoms_angstrom": {"H321": [0.0, 0.0, 0.0], "Al279": [1.56, 0.9, -0.86], "Ga281": [-0.03, -1.85, -0.87], "Ga288": [-1.62, 0.9, -0.87], "N295": [1.62, 0.94, 1.05], "N297": [-0.05, -1.89, 1.11], "N304": [-1.66, 0.9, 1.11], "N270": [1.62, -0.93, -1.46], "N267": [0.01, 1.87, -1.46], "N261": [-1.67, -0.96, -1.52], "Ga315": [-0.02, 1.84, 1.67], "Ga318": [1.58, -0.93, 1.67], "Al309": [-1.62, -0.94, 1.68], "Al274": [3.18, -1.85, -0.87], "Al275": [-0.02, 3.68, -0.87], "Al273": [-3.21, -1.85, -0.87], "N289": [-3.17, -1.83, 1.03]}}, "change of HSE06's formation energy in a cell of twice the area, eV": 0.0}, {"charge": "−1", "formation_energy_eV": {"HSE06": 4.77, "HISS": 5.25, "r²SCAN": 4.18}, "in_HSE06": {"net_spin_moment_mu_B": 0, "atoms": [{"atom": "H321", "bonds_angstrom": {"Al279": 1.764, "Ga281": 1.84, "Ga288": 1.843}, "bond_angles_degrees": [108.4, 110.1, 110.1], "iao_charge": -0.28}], "new_bonds_angstrom": {"Al279–H321": 1.76, "Ga281–H321": 1.84, "Ga288–H321": 1.84}, "largest_move_of_a_host_atom_angstrom": {"within 5 Å": 0.17, "beyond": 0.03}, "localised_orbitals": [{"eV": 1.15, "spin": "both", "filling": 1.0, "share_on_the_near_atoms": 0.84, "largest_shares": {"H321": 0.36, "N267": 0.09, "N270": 0.09, "N261": 0.07}}], "included_correction_for_periodic_images_eV": 0.1, "near_atoms_angstrom": {"H321": [0.0, 0.0, -0.22], "Al279": [1.44, 0.83, -0.81], "Ga281": [-0.02, -1.74, -0.83], "Ga288": [-1.52, 0.85, -0.83], "N295": [1.64, 0.95, 1.1], "N297": [-0.05, -1.91, 1.15], "N304": [-1.68, 0.91, 1.15], "N270": [1.68, -0.97, -1.5], "N267": [0.0, 1.95, -1.5], "Ga318": [1.57, -0.92, 1.66], "Ga315": [-0.02, 1.82, 1.66], "Al309": [-1.61, -0.93, 1.67], "N261": [-1.71, -0.99, -1.56], "Al274": [3.19, -1.86, -0.87], "N289": [-3.17, -1.83, 1.04], "Al275": [-0.02, 3.7, -0.87], "Al273": [-3.21, -1.85, -0.87]}}, "change of HSE06's formation energy in a cell of twice the area, eV": 0.0}], "agreement_of_the_functionals": {"formation_energies_of_one_sign": "2 of 3"}, "run_times": ["r²SCAN relaxation in our DFT code, 17 runs (320 to 321 atoms): 85 to 516 s each on 16 vCPUs (AMD EPYC, AMD EPYC 9755, Intel Xeon, Intel Xeon 6975P-C).", "search of the defect's forms with the learned potential PET-MAD, 2 runs (321 atoms): 344 to 393 s each on 16 vCPUs (AMD EPYC, Intel Xeon).", "r²SCAN single point with a search for lower states in our DFT code, 4 runs (320 to 321 atoms): 108 to 399 s each on 32 vCPUs (AMD EPYC, Intel Xeon).", "r²SCAN rough single points on the proposed forms in our DFT code, 8 runs (321 atoms): 142 to 524 s each on 16 vCPUs (AMD EPYC, Intel Xeon).", "r²SCAN relaxation in our DFT code, 4 runs (321 atoms): 175 to 676 s each on 32 vCPUs (AMD EPYC, Intel Xeon).", "relaxations with a learned potential, and not DFT, 6 runs (321 atoms): 10 to 20 s each on one shared H100.", "HSE06 relaxation in our DFT code, 6 runs (320 to 321 atoms): 271 to 903 s each on 32 vCPUs (AMD EPYC, AMD EPYC 9755, Intel Xeon).", "HSE06 single point with a search for lower states in our DFT code (320 atoms): 49 s on one H200.", "HSE06 single point with a search for lower states in our DFT code, 6 runs (321 atoms): 50 to 65 s each on one H100.", "HISS single point with a search for lower states in our DFT code, 3 runs (321 atoms): 61 to 64 s each on one H100.", "HISS single point with a search for lower states in our DFT code (320 atoms): 75 s on one H200.", "TASK single point with a search for lower states in our DFT code, 3 runs (321 atoms): 15 to 19 s each on one H100.", "TASK single point with a search for lower states in our DFT code (320 atoms): 121 s on 32 vCPUs (AMD EPYC).", "r²SCAN relaxation in our DFT code (320 atoms): 13 s on one H100.", "HSE06 relaxation in our DFT code (640 atoms): 41 s on one H200.", "HSE06 relaxation in our DFT code, 3 runs (641 atoms): 49 to 77 s each on one H100."]}